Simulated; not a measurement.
{"formula": "BiOI", "space_group": "P4/nmm", "property": "the electronic and static permittivities, Born charges and optical vibrations at Γ", "method": {"name": "the dielectric response, starting from the crystal as relaxed in HSEsol", "program": "our DFT code", "run_in": "HSEsol", "as_run": ["Our DFT code calculated the response to a field and the vibrations at Γ by perturbation theory in HSEsol, for the relaxed crystal."], "by_quantity": ["birefringence: HSEsol, of the electrons alone, at long wavelengths; in size", "refractive index: HSEsol, of the electrons alone, at long wavelengths"], "in_general": "Perturbation theory gives the electronic permittivity and, except in most magnets, the Born charges. Where it can't take the ground state's functional, another stands in. Harmonic vibrations give the ions' part. Against measurements, r²SCAN's electronic permittivity was typically 5% off (HSE06's 2%), at worst 31% high or 66% low, and the top frequency 3%. Across 120 crystals, r²SCAN's static permittivity was typically 4% off below 20, and 21% above. Our DFT code gives the electrons' response and force constants. A repeat uses VASP. Our own scripts take slopes where runs give only forces or Berry phases, impose symmetry and sum rules, find the modes, and apply Gonze and Lee's formulas."}, "notes": ["Our DFT code calculated the response to a field and the vibrations at Γ by perturbation theory in HSEsol, for the relaxed crystal."], "structure": {"origin_choice": 2, "cell": {"a": 3.951, "c": 9.382}, "sites": [["Bi", "2c", 0.25, 0.25, 0.1288], ["O", "2a", 0.75, 0.25, 0], ["I", "2c", 0.25, 0.25, 0.6764]], "relaxed_in": "HSEsol", "starting_structure": "a measured one from the Crystallography Open Database"}, "values": {"electronic_permittivity": 6.59, "static_permittivity": 50.1, "refractive_index": 2.568, "birefringence": 0.458, "lowest_optical_vibration_at_Γ_in_cm⁻¹": 49, "highest_vibration_at_Γ_without_the_longitudinal_shift_in_cm⁻¹": 469, "highest_vibration_at_Γ_with_the_longitudinal_shift_in_cm⁻¹": 518}, "notes_on_the_results": {"notes": ["Electronic permittivity ε∞, with the ions held: 7.35 in the plane of a and b and 5.08 along c, with a mean of 6.59. Well below the gap and above the vibrations, the mean gives a refractive index of 2.568, and the birefringence is 0.458, with the lower index for a field along c.", "Born charges in e, as means over directions: Bi +5.04 (principal values +3.19, +5.97 and +5.97), O −3.38 (principal values −3.92, −3.92 and −2.29), I −1.66 (principal values −2.05, −2.05 and −0.90).", "Static permittivity, with the ions free and the cell held: 71.4 in the plane of a and b and 7.47 along c, with a mean of 50.1. Of the 43.5 that the ions add to the mean, 35.7 comes from the vibration at 49 cm⁻¹ (kinetic energy 61% I and 39% Bi) and 7.06 from that at 249 cm⁻¹ (95% O). The polar vibrations' mean frequency, weighted by what each adds and taken over inverse squares, is 54 cm⁻¹.", "Optical vibrations at Γ, without the longitudinal shift, in cm⁻¹: 49* (×2), 57 (×2), 66 (×2), 85, 99*, 160, 249* (×2), 374, 411 (×2), 469*. Those marked * are infrared-active. The lowest one's kinetic energy is 61% I and 39% Bi, and the highest one's 94% O. With the field that a long polar wave brings, the highest frequency in any direction is 518 cm⁻¹."]}, "run_times": {"this_calculation": ["Our DFT code, HSEsol DFPT Γ-point phonons with their ground state (6 atoms, 147 k-points): 11 min on 32 vCPUs (Intel Xeon).", "Our DFT code, HSEsol single point (6 atoms, 32 k-points): 19 s on 16 vCPUs (Intel Xeon).", "Our DFT code, HSEsol DFPT permittivity and Born charges with their ground state (6 atoms, 32 k-points, 128-point k-mesh for the field's response in a reduced basis, 18-point k-mesh for the exact exchange in that response): 4.9 min on 32 vCPUs (Intel Xeon).", "Together these used 8.6 vCPU-hours."]}}